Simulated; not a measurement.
{"formula": "Ti2(PO4)2(SeO4)", "space_group": "Cc", "property": "spin–orbit splittings at the band edges", "method": {"name": "r²SCAN with spin–orbit coupling", "program": "dft", "known_error": "In our tests on 11 semiconductors with no atom heavier than tellurium, r²SCAN's split-off energies were typically 5% under the measured ones (in Carrier and Wei, arXiv:cond-mat/0403409), while its gaps are usually too narrow, and its spin splittings have had only one test against measurement (Sakano et al., arXiv:1205.3005)."}, "notes": ["The bands, and so the gap, were made self-consistent with spin–orbit coupling, with no atom moved.", "Coordinates of k are in the reciprocal axes of the conventional cell.", "The remaining notes are on the crystal's structure and ground state.", "In a wide-gap oxide of Ti, V, Nb, Ta, Mo or W, the gap in r²SCAN is typically 0 to 15% below the measured edge of absorption, by our tests."], "values": {"r²SCAN_gap_without_the_coupling_eV": 3.1, "r²SCAN_gap_with_the_coupling_eV": 3.1, "valence_top_at": "zone-boundary point k = (1, 0, 0)", "conduction_bottom_at": "zone-boundary point k = (1, 0, 0)", "valence_spin_splitting_meV": 0, "valence_spin_splitting_coefficient_α_eV_Å": "under 0.05", "conduction_spin_splitting_meV": 0, "conduction_spin_splitting_coefficient_α_eV_Å": "under 0.05"}, "structure": {"cell": {"a": 14.808, "b": 8.633, "c": 8.859, "beta": 123.96}, "sites": [["Ti", "4a", 0, 0.2298, 0], ["Ti", "4a", 0.2181, 0.2551, 0.6437], ["P", "4a", 0.1133, 0.0237, 0.8265], ["P", "4a", 0.2492, 0.396, 0.3278], ["Se", "4a", 0.4589, 0.0944, 0.8023], ["O", "4a", 0.0258, 0.0764, 0.167], ["O", "4a", 0.05, 0.1217, 0.8828], ["O", "4a", 0.0668, 0.3181, 0.4673], ["O", "4a", 0.1441, 0.3203, 0.1735], ["O", "4a", 0.1674, 0.1298, 0.7629], ["O", "4a", 0.1955, 0.0779, 0.484], ["O", "4a", 0.2425, 0.4279, 0.7924], ["O", "4a", 0.2624, 0.3711, 0.5114], ["O", "4a", 0.3496, 0.3319, 0.3394], ["O", "4a", 0.3629, 0.1695, 0.8191], ["O", "4a", 0.4382, 0.123, 0.6037], ["O", "4a", 0.4653, 0.0925, 0.3263]], "relaxed_in": "r²SCAN", "starting_structure": "a guess, made by putting other elements into another crystal's structure, and relaxing or resizing it with learned potentials"}, "ground_state": {"method": "r²SCAN", "program": "dft", "energy_above_hull_meV_per_atom": 0, "magnetic_order": "none"}, "notes_on_the_results": {"notes": ["Without the coupling, neither edge is a threefold level that lies clear of the other bands, so no split-off energy is given.", "Spins at the valence edge: the band's two branches lie within 1 meV of each other. Near the zone-boundary point k = (1, 0, 0) they have no splitting that is linear in k, or one with a coefficient under 0.05 eV Å. The fit gives about 0.006, which is too small to be resolved here.", "Spins at the conduction edge: the band's two branches lie within 1 meV of each other. Near the zone-boundary point k = (1, 0, 0) they have no splitting that is linear in k, or one with a coefficient under 0.05 eV Å. The fit gives about 0.010, which is too small to be resolved here."]}, "run_times": {"this_property": ["r²SCAN+SOC single point with band energies (34 atoms, 24 k-points, with a search for the band edges over many further k-points): 3.0 min on 16 vCPUs (AMD EPYC)."]}}